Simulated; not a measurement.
{"formula": "CrPS3", "space_group": "Pnma", "property": "relaxed structure and formation energy", "method": {"name": "r²SCAN+rVV10", "program": "dft", "known_error": "On crystals of molecules or chains in our tests, it missed measured formation enthalpies by 0.07 eV per atom and volumes by 3% on average. Its competing phases and elements may have used any of our builds. Put on one zero, their energies agreed within 0.13 meV per atom in nine of ten, but about one magnetic run in fifty ended in another state."}, "notes": ["A learned potential took the relaxation's first steps, and DFT finished it. No distortion of lower symmetry was looked for, except any that an order of spins or orbitals brings, so the crystal may be unstable against one.", "The hull is built from a list of measured and predicted phases of these elements, in the same method. Most of those were relaxed by a learned potential and then loosely by DFT, which in a few left the potential's cell as it was.", "In our tests the cohesive energies of 22 transition metals missed by 0.4 eV per atom on average, and a compound carries its elements' errors in proportion.", "A label such as S1 counts that element's sites, in the structure's order.", "Without a U, the gap in r²SCAN+rVV10 of a compound with moments on an open d shell can be several times too narrow.", "r²SCAN+rVV10 can choose the wrong magnetic order, or give one to a crystal that really has none."], "caution": "Some of these results are doubtful; see the notes after them.", "values": {"formation_energy_eV_per_atom": -0.566, "energy_above_hull_meV_per_atom": 95, "cohesive_energy_eV_per_atom": 3.87, "band_gap_eV": 0.64, "gap_is_direct": false, "least_direct_gap_eV": 0.69, "density_g_per_cm3": 3.05, "volume_Å3_per_atom": 19.53, "magnetic_order": "antiferromagnetic", "kind_of_order_is_decided_in_this_method": true, "net_moment_μB_per_formula_unit": 0.0, "dimensions_of_bonding": 1, "is_polar": false, "nearest_neighbours_Å": {"P–S": 2.13, "Cr–S": 2.33}, "neighbours": {"Cr": "6 S at 2.33 to 2.46 Å [CrS₆ octahedron, angles 82 to 94°]", "P": "3 S (1 at 2.13 and 2 at 2.24 Å)", "S1": "3 Cr (1 at 2.33 and 2 at 2.34 Å)", "S2": "1 P at 2.13 Å and 2 Cr at 2.45 Å", "S3": "2 P at 2.24 Å and 1 Cr at 2.46 Å"}, "shortest_distances_of_other_pairs_Å": {"Cr–Cr": 3.18}, "lowest_mixture_of_other_formulas": [{"formula": "CrPS4", "space_group": "C2/m", "share_of_atoms": 0.72, "formation_energy_eV_per_atom": -0.625}, {"formula": "Cr2S3", "space_group": "R-3", "share_of_atoms": 0.2, "formation_energy_eV_per_atom": -1.059, "structure_is_from": "the Materials Project"}, {"formula": "P", "share_of_atoms": 0.08}], "energy_above_that_mixture_meV_per_atom": 95}, "structure": {"cell": {"a": 8.845, "b": 3.36, "c": 13.14}, "sites": [["Cr", "4c", 0.1365, 0.25, 0.0461], ["P", "4c", 0.0752, 0.25, 0.6438], ["S", "4c", 0.0183, 0.25, 0.8876], ["S", "4c", 0.1757, 0.25, 0.4965], ["S", "4c", 0.2831, 0.25, 0.2049]], "relaxed_in": "r²SCAN+rVV10", "before_relaxation": {"source": "a guess, made by putting other elements into another crystal's structure, and relaxing or resizing it with learned potentials", "space_group": "Pnma", "cell": {"a": 9.515, "b": 3.34, "c": 13.627}, "sites": [["Cr", "4c", 0.1307, 0.25, 0.0543], ["P", "4c", 0.1142, 0.25, 0.6576], ["S", "4c", 0.0262, 0.25, 0.8977], ["S", "4c", 0.1893, 0.25, 0.5127], ["S", "4c", 0.2545, 0.25, 0.2164]]}}, "notes_on_the_results": {"notes": ["Through its 6 S, Cr shares edges with 4 Cr and 2 P. Through its 3 S, P shares edges with 2 Cr, and corners with 2 P (P–S–P 97°).", "The strongest bonds, judged by their lengths, form chains, and the shortest contact between those is P–S at 3.24 Å.", "The formation energy is relative to antiferromagnetic bcc Cr, black P (measured enthalpies usually start from red P or else from white P, which lies higher) and orthorhombic S₈.", "Another structure of this formula, one built by analogy with a form of MnPS₃, in space group C2/m, lies 1 meV per atom below the crystal, which counts as a tie, and has nearly the same volume.", "Against the structure on which the magnetic orders were first compared, the lowest one's relaxation strains the crystal by up to 3.0% and shifts atoms by up to 0.09 Å.", "The band gap is indirect, from a point near k = (0, 0.08, 0) to the zone-boundary point k = (0.5, 0, 0). The least direct gap lies at Γ. Here k is in the reciprocal axes of the conventional cell."]}, "run_times": {"relaxation_and_ground_state": ["The learned potential PET-OMat, first guess at the structure, which DFT may not use (20 atoms): 17 s on 4 vCPUs (AMD EPYC).", "r²SCAN+rVV10 single point, 2 runs (20 atoms): 11 s (60 k-points, light settings) and 25 s (24 k-points, spin-polarised) on 4 vCPUs (AMD EPYC).", "r²SCAN+rVV10 single point, 22 runs (spin-polarised): from 6 s (20 atoms, 72 k-points, light settings) to 32 s (80 atoms, 16 k-points, light settings) on 16 vCPUs (AMD EPYC), summing to 5.0 min.", "r²SCAN+rVV10 relaxation, 10 runs (spin-polarised): from 11 s (20 atoms, 60 k-points, 2 steps) to 1.9 min (80 atoms, 16 k-points, 9 steps) on 16 vCPUs (AMD EPYC), summing to 6.6 min.", "r²SCAN+rVV10 single point with band energies, 2 runs (20 atoms, 96 k-points, spin-polarised): 21 s (bands at 15 k-points) and 40 s (bands at 85 k-points) on 16 vCPUs (AMD EPYC).", "Together these used 3.4 vCPU-hours."]}}